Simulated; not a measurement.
{"formula": "PtAu15", "space_group": "P-6m2", "property": "plasma frequency and Fermi velocity", "method": {"name": "r²SCAN", "program": "The DFT code and BoltzTraP2 26.3.1", "known_error": "In our tests on 28 metals, its plasma frequencies missed the measured ones by 13% in the median and were mostly too high, most of all in the magnets Fe and FeSn, at 1.7 and 2.6 times the measured."}, "notes": ["BoltzTraP2 interpolated the bands from 7700 irreducible k-points. The sums over the Fermi surface are at 300 K, without spin–orbit coupling. The plasma frequency is Drude's, unscreened. All electrons are taken to have one mean free path λ, which isn't calculated. Correlations that make electrons heavier are left out."], "values": {"plasma_frequency_eV": 7.33, "rms_fermi_velocity_1e5_m_per_s": 11.0, "resistivity_times_mean_free_path_1e-16_ohm_m2": 10.5, "lowest_plasma_frequency_eV": 7.24, "highest_plasma_frequency_eV": 7.38, "resistivity_times_mean_free_path_along_best_axis_1e-16_ohm_m2": 10.4, "resistivity_times_mean_free_path_along_worst_axis_1e-16_ohm_m2": 10.7}, "structure": {"cell": {"a": 5.757, "c": 9.709}, "sites": [["Pt", "1a", 0, 0, 0], ["Au", "1b", 0, 0, 0.5], ["Au", "2h", "1/3", "2/3", 0.2516], ["Au", "3j", 0.4994, 0.5006, 0], ["Au", "3k", 0.5008, 0.4992, 0.5], ["Au", "6n", 0.8342, 0.1658, 0.2473]], "relaxed_in": "r²SCAN", "starting_structure": "a calculated one from the Alexandria database"}, "ground_state": {"method": "r²SCAN", "program": "dft", "energy_above_hull_meV_per_atom": 12, "magnetic_order": "none"}, "notes_on_the_results": {"notes": ["The plasma frequency is 7.38 eV in the ab plane and 7.24 along c, with a root mean square of 7.33. On their own k-mesh, these sums have 0.30 states per eV and atom at the Fermi level.", "The resistivity times λ is 10.4 × 10⁻¹⁶ Ω m² in the ab plane and 10.7 along c, with a harmonic mean of 10.5."]}, "run_times": {"this_property": ["r²SCAN single point with band energies (16 atoms, 196 k-points, bands at 30 k-points): 66 s on 4 vCPUs (Intel Xeon).", "r²SCAN single point with band energies, 29 runs (16 atoms, 196 k-points): from 33 s (bands at 76 k-points) to 5.1 min (bands at 560 k-points) on 16 vCPUs, summing to 62 min.", "BoltzTraP2, band interpolation and Boltzmann transport, 6 runs (16 atoms): from 16 s (7 bands, 30 irreducible k-points) to 1.7 min (8 bands, 2,800 irreducible k-points) on 4 vCPUs (AMD EPYC), summing to 3.4 min.", "BoltzTraP2, band interpolation and Boltzmann transport (16 atoms, 8 bands, 7,700 irreducible k-points): 6.6 min on 32 vCPUs (AMD EPYC).", "Together these used 20 vCPU-hours."]}}